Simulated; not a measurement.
{"reaction": "Ge(NEt2)2 → Ge(NEt2) + NEt2", "what": "Loss of NEt2 from bis(diethylamido)germanium as a radical, in the gas", "ligands": {"NEt2": "diethylamido"}, "about": "Each species is calculated as one uncharged molecule in vacuum, in its lowest form found, whatever its form in a real solid, liquid or vapour. Molecules are chosen to fill series, and some have never been made.", "series": ["Loss of NEt2 from M(NEt2)2 as a radical, in the gas", "Loss of X from GeX2 as a radical, in the gas"], "method": {"program": "The DFT code, in Gaussian basis sets, with all electrons and scalar relativity (X2C).", "structures": "Shapes, conformers and spins were searched with the learned potential OrbMol-v2. The lowest few of each spin were then relaxed in PBE0-D3(BJ), which also gave the harmonic vibrations. That used x2c-TZVPPall on C and H, and the energies' basis on other atoms.", "energies": "Single points on those structures, each with a search for lower electronic states, in x2c-TZVPPall (quadruple zeta from K on) with added diffuse functions, and with no counterpoise correction. Open shells are unrestricted, and so is a singlet where that lowers it. Each species has the spin that is lowest in ωB97M-V, which is the main method. ωB97M(2) is a double hybrid.", "CCSD(T)": "On restricted Hartree–Fock orbitals, in x2c-TZVPPall, plus MP2's change on going to x2c-QZVPPall with added diffuse functions. Hf to Hg instead have cc-pwCVTZ-PP and cc-pwCVQZ-PP, with core potentials. The valence is correlated, with any shells just under it, and the rest is frozen. It isn't extrapolated to a complete basis.", "thermal_terms": "An ideal gas at 1 bar, of rigid rotors with PBE0-D3(BJ)'s unscaled harmonic vibrations. The entropy of modes under about 100 cm⁻¹ is damped by Grimme's formula. Only one conformer counts, so entropies and free energies of floppy molecules are rough. All the methods share these terms, and the spin–orbit shift.", "charges_and_bond_orders": "Intrinsic charges and spin populations come from the DFT code's own form of intrinsic atomic orbitals, and bond orders are Wiberg–Mayer indices in similar orbitals.", "spin_orbit_coupling": "Only degenerate radicals' first-order lowering is counted, from their PBE0 orbitals, or for a free atom from the DFT code's built-in PBE atom."}, "check_against_measurements": "This reaction counts as unchecked, as the check had too few cases like it. On 36 measured main-group bond enthalpies (nearly all to H, halogens or alkyls, and none of them to Ga or In), ωB97M-V is off by a mean of 10 kJ/mol (3.1%), and passes the marks that were set beforehand.", "check_of_the_search": "Of 139 random reactions that were searched again, with 2.5 times the effort and other random starts, 0 of 263 species and 2 of 32 saddles came out over 4 kJ/mol lower. The largest fall in a barrier was 41 kJ/mol (13%). The reaction enthalpies moved by a mean of 0.1 kJ/mol (0.04%). That leaves out 1 whose repeat hadn't ended.", "products_less_reactants": {"enthalpy_at_298_K_kJ_per_mol": {"ωB97M-V": 274.3, "PBE0-D3(BJ)": 263.5, "r²SCAN-D4": 254.8, "ωB97M(2)": 284.8, "CCSD(T)": 280.9}, "agreement": "The 5 values agree on its sign. They span 30 kJ/mol, or 11% of ωB97M-V's.", "its_parts_kJ_per_mol": {"ωB97M-V electronic energy": 286.7, "spin–orbit shift": 0.0, "PBE0-D3(BJ) zero-point energy": -14.1, "heating to 298 K": 1.7}, "PBE0-D3(BJ)_entropy_at_298_K_J_per_mol_K": 200, "ωB97M-V_Gibbs_energy_at_1_bar_kJ_per_mol": {"298 K": 215, "500 K": 173, "700 K": 132}, "D3(BJ)_dispersion's_part_of_PBE0's_value_kJ_per_mol": 20.8}, "the_broken_bond_in_PBE0-D3(BJ)": {"ligand": "NEt2", "distances_Å": {"Ge–N": 1.846}, "bond_order": 1.06, "relaxed_force_constant_N_per_m": 318, "ligand's_intrinsic_charge_e": -0.26, "ligand's_Bader_charge_e": -0.52, "electronic_energy_to_part_the_unrelaxed_fragments_kJ_per_mol": 298, "their_relaxation_afterwards_kJ_per_mol": {"the rest": -7, "the ligand": -17}}, "ceilings_on_the_rate": {"method": "A rough ceiling, as no path was searched: the equilibrium constant, times the rate at which the two products would rejoin if every collision of hard spheres 5 Å across did so, and at most kT/h. A barrier to rejoining, a change of spin or the need to line up makes the real rate lower, perhaps by powers of ten. It's the forward rate alone, in the high-pressure limit, so a small molecule at a reactor's pressure can be far slower, and a surface far faster. The rates aren't checked against measurements, and an error of 10 kJ/mol changes one 8-fold at 300 °C. The methods share their entropies, whose error can be tenfold too, and isn't in the spread.", "200 °C": {"log10_of_the_rate_per_s": {"ωB97M-V": -10.0, "PBE0-D3(BJ)": -8.8, "r²SCAN-D4": -7.8, "ωB97M(2)": -11.1, "CCSD(T)": -10.7}, "spread_across_methods_in_powers_of_ten": 3.3, "in_ωB97M-V": {"set_by": "the products' parting", "ΔH_kJ_per_mol": 273, "log10_of_the_prefactor_of_exp(−ΔH/RT)_per_s": 20.1}}, "300 °C": {"log10_of_the_rate_per_s": {"ωB97M-V": -4.7, "PBE0-D3(BJ)": -3.7, "r²SCAN-D4": -2.9, "ωB97M(2)": -5.6, "CCSD(T)": -5.3}, "spread_across_methods_in_powers_of_ten": 2.7, "in_ωB97M-V": {"set_by": "the products' parting", "ΔH_kJ_per_mol": 272, "log10_of_the_prefactor_of_exp(−ΔH/RT)_per_s": 20.1}}, "400 °C": {"log10_of_the_rate_per_s": {"ωB97M-V": -1.0, "PBE0-D3(BJ)": -0.2, "r²SCAN-D4": 0.5, "ωB97M(2)": -1.8, "CCSD(T)": -1.5}, "spread_across_methods_in_powers_of_ten": 2.3, "in_ωB97M-V": {"set_by": "the products' parting", "ΔH_kJ_per_mol": 270, "log10_of_the_prefactor_of_exp(−ΔH/RT)_per_s": 20.0}}}, "species": [{"species": "Ge(NEt2)2", "name": "bis(diethylamido)germanium", "formula": "C8H20GeN2", "spin": "singlet", "spins_tried": ["singlet", "triplet"], "starts_relaxed": {"by the learned potential": 54, "by DFT, until clearly higher": 4}, "in_PBE0-D3(BJ)": {"bonds_to_the_centre": [{"ligand": "NEt2", "count": 2, "distances_Å": {"Ge–N": 1.846}, "bond_order": 1.06, "relaxed_force_constant_N_per_m": 318, "ligand's_intrinsic_charge_e": -0.26}], "angles_degrees": {"N–Ge–N": [104]}, "centre's_charge_e": {"intrinsic": 0.51, "Bader": 1.05}, "dipole_moment_D": 1.23, "highest_filled_level_eV": -5.76, "orbital_gap_eV": 4.8, "zero_point_energy_kJ_per_mol": 731.3, "entropy_at_298_K_J_per_mol_K": 515, "strongest_harmonic_infrared_bands_[cm⁻¹,km/mol]": [[1042, 139], [1238, 107], [1404, 113], [3010, 87], [3123, 172]], "atoms_Å": "Ge 0.000 0.000 0.000; C -3.146 0.744 -2.517; C -1.830 1.274 -1.968; N -1.523 0.837 -0.623; C -2.429 1.305 0.411; C -2.567 2.816 0.509; H -3.170 -0.348 -2.502; H -3.997 1.101 -1.934; H -3.291 1.077 -3.547; H -1.008 0.977 -2.619; H -1.852 2.370 -2.005; H -3.423 0.857 0.284; H -2.058 0.922 1.369; H -1.588 3.285 0.633; H -3.039 3.246 -0.375; H -3.185 3.080 1.369; C 2.889 -0.566 -2.497; C 2.050 -1.245 -1.426; N 0.643 -0.899 -1.478; C -0.088 -1.383 -2.630; C 0.036 -2.882 -2.862; H 3.942 -0.836 -2.390; H 2.801 0.520 -2.422; H 2.574 -0.861 -3.500; H 2.187 -2.331 -1.491; H 2.428 -0.952 -0.440; H 0.214 -0.856 -3.547; H -1.141 -1.151 -2.473; H -0.236 -3.436 -1.962; H 1.046 -3.177 -3.150; H -0.634 -3.185 -3.669"}}, {"species": "Ge(NEt2)", "name": "(diethylamido)germanium", "formula": "C4H10GeN", "spin": "doublet", "⟨S²⟩_in_ωB97M-V": 0.754, "spins_tried": ["doublet", "quartet"], "starts_relaxed": {"by the learned potential": 66, "by DFT, until clearly higher": 6}, "in_PBE0-D3(BJ)": {"bonds_to_the_centre": [{"ligand": "NEt2", "count": 1, "distances_Å": {"Ge–N": 1.818}, "bond_order": 1.26, "relaxed_force_constant_N_per_m": 366, "ligand's_intrinsic_charge_e": -0.17}], "centre's_charge_e": {"intrinsic": 0.17, "Bader": 0.48}, "centre's_intrinsic_spin_population": 1.02, "dipole_moment_D": 1.89, "highest_filled_level_eV": -4.43, "orbital_gap_eV": 2.75, "zero_point_energy_kJ_per_mol": 364.7, "entropy_at_298_K_J_per_mol_K": 379, "strongest_harmonic_infrared_bands_[cm⁻¹,km/mol]": [[1048, 55], [1213, 48], [3020, 70], [3051, 51], [3129, 100]], "atoms_Å": "Ge 0.000 0.000 0.000; C 0.441 -3.012 2.472; C -0.491 -1.862 2.125; N 0.195 -0.658 1.684; C 1.046 -0.011 2.670; C 0.294 0.533 3.873; H 1.080 -3.256 1.621; H 1.082 -2.779 3.323; H -0.139 -3.899 2.731; H -1.160 -2.168 1.318; H -1.129 -1.635 2.988; H 1.823 -0.707 3.009; H 1.563 0.808 2.165; H -0.481 1.234 3.556; H -0.182 -0.259 4.454; H 0.981 1.059 4.538"}}, {"species": "NEt2", "name": "diethylaminyl radical", "formula": "C4H10N", "smiles": "CC[N]CC", "spin": "doublet", "⟨S²⟩_in_ωB97M-V": 0.754}], "run_times": ["search over shapes, conformers and spins, with the learned potential OrbMol-v2, 3 runs (15 to 31 atoms): 29 to 280 s each on 4 vCPUs (AMD EPYC).", "PBE0-D3(BJ) relaxations and vibrations, in the DFT code (31 atoms): 510 s on 16 vCPUs (AMD EPYC).", "single points in four functionals, with PBE0's charges and bond orders, in the DFT code (31 atoms): 190 s on 16 vCPUs (AMD EPYC).", "PBE0-D3(BJ) relaxations and vibrations, in the DFT code (16 atoms): 401 s on 8 vCPUs (AMD EPYC).", "single points in four functionals, with PBE0's charges and bond orders, in the DFT code (16 atoms): 126 s on 8 vCPUs (AMD EPYC).", "PBE0-D3(BJ) relaxations and vibrations, in the DFT code (15 atoms): 48 s on 4 vCPUs (AMD EPYC).", "single points in four functionals, with PBE0's charges and bond orders, in the DFT code (15 atoms): 64 s on 4 vCPUs (AMD EPYC).", "CCSD(T) in a triple-zeta basis, and MP2 in a quadruple-zeta one, in the DFT code (31 atoms): 53 s on one H200.", "CCSD(T) in a triple-zeta basis, and MP2 in a quadruple-zeta one, in the DFT code, 2 runs (15 to 16 atoms): 129 to 994 s each on 16 vCPUs (AMD EPYC).", "PBE0-D3(BJ) single points of the two unrelaxed fragments, in the DFT code (16 atoms): 15 s on 8 vCPUs (AMD EPYC)."]}